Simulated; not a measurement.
{"formula": "TlIn5S6", "space_group": "P2_1/m", "property": "refractive index and optical absorption", "method": {"name": "r²SCAN+rVV10 by independent particles, moved to HSE06's gap, without excitons, local fields, phonons or spin–orbit coupling", "program": "dft", "known_error": "In our tests on 54 crystals with direct gaps over 1.2 eV, it missed the refractive index measured below the gap by 3% on average, while Abbe numbers were about a quarter too high, and absorption near the edge was often only half the measured."}, "notes": ["If p, d or f levels of Tl form a band edge, spin–orbit coupling mixes them, which can brighten a weak or forbidden transition, though not one that parity forbids, and can shrink the spread between polarisations.", "The onsets share the error of HSE06's gap. In our tests on 150 semiconductors to which it gave 1 to 4 eV, HSE06 missed the measured gap by 0.3 eV on average, and was up to about 1 eV too narrow in ionic ones.", "Coordinates of k are in the reciprocal axes of the conventional cell.", "The remaining notes are on the crystal's structure and ground state.", "The gap in r²SCAN+rVV10 is typically 20 to 30% too narrow, by our tests."], "caution": "Some of these results are doubtful; see the notes after them.", "structure": {"cell": {"a": 8.796, "b": 3.924, "c": 17.499, "beta": 95.25}, "sites": [["Tl", "2e", 0.1185, 0.25, 0.2168], ["In", "2e", 0.1982, 0.25, 0.007], ["In", "2e", 0.3892, 0.25, 0.888], ["In", "2e", 0.4665, 0.25, 0.3838], ["In", "2e", 0.7305, 0.25, 0.3126], ["In", "2e", 0.8438, 0.25, 0.5447], ["S", "2e", 0.1938, 0.25, 0.7671], ["S", "2e", 0.3373, 0.25, 0.5071], ["S", "2e", 0.4441, 0.25, 0.1333], ["S", "2e", 0.7028, 0.25, 0.6684], ["S", "2e", 0.9074, 0.25, 0.9244], ["S", "2e", 0.966, 0.25, 0.4119]], "relaxed_in": "r²SCAN+rVV10", "starting_structure": "a calculated one from the Materials Project"}, "values": {"refractive_index_at_long_wavelengths": 2.73, "electronic_permittivity": 7.44, "refractive_index_at_589_nm": 3.1, "refractive_index_at_589_nm_by_polarisation": {"along b": 2.92, "at 46° from c": 3.0, "at 40° from a": 3.35}, "birefringence_at_long_wavelengths": 0.105, "birefringence_at_589_nm": 0.433, "abbe_number": null, "onset_of_direct_absorption_at_1_per_μm_eV": 2.06, "onset_above_band_gap_eV": 0.41, "onset_of_direct_absorption_at_10_per_μm_eV": 2.86, "direct_absorption_at_589_nm_per_μm": 1.9, "efficiency_of_an_ideal_solar_cell_0.5_μm_thick_by_direct_absorption_percent": 20.2}, "ground_state": {"method": "r²SCAN+rVV10", "program": "dft", "energy_above_hull_meV_per_atom": 0, "magnetic_order": "none"}, "notes_on_the_results": {"notes": ["Every transition is moved up by 0.41 eV, which makes the least direct gap 1.74 eV, as in HSE06. The band gap in HSE06 is 1.65 eV, and without phonons nothing is absorbed between the two.", "The transition across r²SCAN+rVV10's least direct gap, at a point near k = (0.12, 0, 0.28), is weak: its Kane energy 2|p|²/m is 0.28 eV, as a mean over polarisations. The first transition at that point whose mean Kane energy is 1 eV or more lies 0.96 eV higher.", "Direct absorption that is under 1 per μm, but can still matter in a thick piece, begins at the least direct gap of 1.74 eV.", "Some polarisation reaches 1 per μm at 1.75 eV, and at 2.71 eV all of them do, a spread of 0.96 eV. The first polarisation lies at 47° from c and the last along b, 90° apart. In between, the strongest absorption falls back to 1.5 per μm, at 2.03 eV.", "Up to 9 eV, the mean ε₂, smoothed, has a peak of 11 at 5.0 eV.", "Light of 589 nm lies above the direct gap, so the index there is the real part of a complex one, which we haven't tested and which can change fast with the wavelength. The mean index rises by 0.2302 from 656 to 486 nm, for an Abbe number of 9.1, which doesn't count, since the crystal absorbs at or near those wavelengths.", "Sunlight (AM1.5G) offers 24.0 mA/cm² above the band gap of 1.65 eV, of which a film 500 nm thick on a mirror, with no reflection at its front, absorbs 16.3 by direct transitions. With only the radiative loss of a perfect absorber with that gap, a film's efficiency would be 20.2%."]}, "run_times": {"this_property": ["HSE06 single point with band energies (24 atoms, 30 k-points, bands at 6 k-points): 61 s on 32 vCPUs (AMD EPYC).", "r²SCAN+rVV10 single point with independent-particle optics, 2 runs (24 atoms, 36 k-points): 20 s (1 k-point for the optics, 36 empty bands) and 8.4 min (109 empty bands) on 16 vCPUs (AMD EPYC).", "Together these used 2.9 vCPU-hours."]}}